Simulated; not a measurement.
{"formula": "CaFeSi3", "space_group": "I4mm", "property": "altermagnetism and spin splitting", "method": {"name": "r²SCAN", "program": "dft", "known_error": "Its classing of a given order agreed with a second analysis for all 137 antiferromagnets in our tests, so it is as sure as the calculated order and structure."}, "notes": ["In the calculated order, spins are opposed in all of the Fe–Fe pairs at 4.02 Å and in none at 5.68 Å. The real crystal's pattern can be another.", "The remaining notes are on the crystal's structure and ground state.", "r²SCAN puts the magnetic metals Cr, Fe and Co too low in energy beside many of their compounds, so one that has been made can seem unstable, most of all where that element is among its competing phases."], "caution": "The crystal's structure or ground state is in some doubt; see the notes after the results.", "structure": {"cell": {"a": 4.017, "c": 9.927}, "sites": [["Ca", "2a", 0, 0, 0], ["Fe", "2a", 0, 0, 0.349], ["Si", "2a", 0, 0, 0.5787], ["Si", "4b", 0, 0.5, 0.2452]], "relaxed_in": "r²SCAN", "starting_structure": "a calculated one from the Open Quantum Materials Database"}, "values": {"is_altermagnet": false, "largest_spin_moment_within_a_sphere_μB": 0.87}, "ground_state": {"method": "r²SCAN", "program": "dft", "energy_above_hull_meV_per_atom": 176, "magnetic_order": "antiferromagnetic", "kind_of_order_is_decided_in_this_method": false}, "notes_on_the_results": {"notes": ["It isn't an altermagnet, since a translation takes one spin's atoms to the other's, which makes the two spins' bands the same at every k-point. None of the orders that were searched is one.", "The remaining notes are on the crystal's structure and ground state.", "The magnetic order is undecided, since the lowest states are too close to rank with confidence. DFT often gives a metal weak moments that the real one lacks, so this one's may not be real."]}}